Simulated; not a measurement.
{"formula": "K4Cu3Cl10", "space_group": "I4/mmm", "property": "magnetic ground state among collinear orders", "method": {"name": "r²SCAN+U (U = 3 eV on Cu)", "program": "dft", "known_error": "It can choose the wrong order, or give one to a crystal that really has none, and on three antiferromagnets of divalent Cu in our tests, r²SCAN with a U made the strongest coupling 1.3 to 1.9 times the measured one. Its competing phases and elements may have used any of our builds. Put on one zero, their energies agreed within 0.13 meV per atom in nine of ten, but about one magnetic run in fifty ended in another state."}, "notes": ["The moments are spins alone, and a site's is that within a sphere whose radius is about 0.4 of its atom's shortest bond.", "A label such as Cu1 counts that element's sites, in the structure's order."], "caution": "Some of these results are doubtful; see the notes after them.", "values": {"magnetic_order": "antiferromagnetic", "kind_of_order_is_decided_in_this_method": false, "net_moment_μB_per_formula_unit": 0.0, "site_moments_μB": {"Cu1": [0.26, -0.26], "Cu2": [0.47, -0.47], "Cl1": [0.07, -0.07, 0.0], "Cl2": [0.09, -0.09], "Cl3": [0.07, -0.07], "Cl4": [0.05, -0.05, 0.0]}, "list_of_orders": [{"order": "spins opposed in all of the Cu1–Cu2 pairs at 4.75 Å, none of the Cu1–Cu1 pairs at 4.88 Å, none of the Cu2–Cu2 pairs at 4.88 Å and all at 8.22 Å", "energy_meV_per_magnetic_atom": -0.2}, {"order": "parallel spins", "energy_meV_per_magnetic_atom": 0}, {"order": "spins opposed in half of the Cu2–Cu2 pairs at 4.88 Å and half at 8.22 Å (0.4 μB on only 2/3 of the Cu)", "energy_meV_per_magnetic_atom": 4.3}]}, "structure": {"cell": {"a": 4.858, "c": 34.321}, "sites": [["K", "4e", 0, 0, 0.3007], ["K", "4e", 0, 0, 0.431], ["Cu", "2a", 0, 0, 0], ["Cu", "4e", 0, 0, 0.1409], ["Cl", "4c", 0, 0.5, 0], ["Cl", "4e", 0, 0, 0.0732], ["Cl", "4e", 0, 0, 0.209], ["Cl", "8g", 0, 0.5, 0.1391]], "relaxed_in": "r²SCAN+U (U = 3 eV on Cu)", "starting_structure": "a calculated one from the Alexandria database"}, "ground_state": {"method": "r²SCAN+U", "program": "dft", "energy_above_hull_meV_per_atom": 49}, "notes_on_the_results": {"notes": ["By their coarse meshes of k-points, the list's energies can be several meV off.", "The magnetic order is undecided, since the lowest states are too close to rank with confidence. One of them has a net moment of 1.0 μB per formula unit, and the values are for another. Spins are parallel out to 4.84 Å, and opposed in half of the Cu1–Cu1 pairs at 4.86 Å and in half of the Cu2–Cu2 pairs at 4.86 Å. The pairs that Cl bridges at over 140° are Cu–Cl–Cu at 4.84 Å (180°), all parallel; and Cu–Cl–Cu at 4.86 Å (177 to 180°), half opposed.", "This is the lowest state found from 11 collinear starts. The list's distances and energies, per Cu, are from rougher runs with fewer k-points, on the structure relaxed from parallel spins. The order that ends lowest has none of Cu1–Cu2 at 4.75 Å, half of Cu1–Cu1 at 4.88 Å, half of Cu2–Cu2 at 4.88 Å and half at 8.22 Å opposed. With the two compared states relaxed and with the full k-points, this state lies 1.0 meV per Cu below the state that parallel spins led to. The list leaves out further states, from +9.1 up.", "In its magnetic order, a distortion strains the crystal by up to 0.9%, which is averaged out in the structure that is given. Before that averaging, Cu1 has 6 Cl (2 at 2.41, 2 at 2.45 and 2 at 2.51 Å); Cu2 has 6 Cl at 2.33 to 2.45 Å.", "The electrons with a U may settle in several states, and this is the lowest that a search found in this cell.", "The crystal comes out as a metal with its U, which suits insulators: a U favours moments, and an order of charges or orbitals that would open a gap can be missed."]}}